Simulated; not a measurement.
{"material": "amorphous SiO₂/largely crystalline HfO₂ with an oxide layer of Gd, at 3.6×10¹⁴ cations/cm²", "family": "thinner and thicker dipole layers between amorphous silica and largely crystalline hafnia", "design": {"dopant": "Gd", "codopant": null, "share": 50, "cations": 4}, "added_cations_1e14_per_cm2": {"Gd": 3.63}, "method": "Learned potentials made this structure. NEP89 quenched the two films, and PET-MAD relaxed them, and then, with every mass set to 25 u, melted the middle of the stack at 5000 K, held it at 3200 K for 4.5 ps, cooled it to 1400 K in 9 ps and then to 100 K, and relaxed it. r²SCAN in VASP at 420 eV (PAW, Γ point, dipole correction) then relaxed it for up to 12 steps, towards 0.12 eV/Å. Atoms tagged 0 stayed where the potentials put them, and those tagged 2 moved as one body. A threshold shift is the vacuum step of a blank, which is the same stack with a layer of HfO₂, less this stack's. The learned potential is poor for open 4f shells, so it melted Y in place of Gd, and only the DFT relaxation tells the two apart. There Gd is trivalent, with its 4f electrons held in the core, so their levels are left out of the gap. Our DFT code has no PAW file of Eu, Gd or Yb with 4f in the core, so VASP calculated these cells. The undoped ones are our DFT code's. The blank's layer has as many cations as this one. What HSE06 adds to the blank is taken from a blank with eight. No cell was tested for whether bonds still join the silica to the hafnia.", "check_against_measurements": "At this dose the method failed its check. With La, Al and Y, mean shifts from the blank were 0.165 V off, where predicting no shift gives 0.166, though the three came out in the measured order. From the stack with no layer, which wasn't the check's zero, they were 0.05 V off. The measured values were interpolated or scaled from other doses, and the other elements and quantities are unchecked at this one. Measured with Gd alone, in other stacks: about −0.35 V from a cap of unknown dose, though +0.11 V without the gate's silicon overlayer (Caraveo-Frescas et al., Applied Physics Letters, 2012).", "limits": "There is no silicon channel, gate metal or fixed charge, and the layer was put at the interface by hand. The potentials have no explicit long-range electrostatics. PET-MAD's energies favour large dipoles more than r²SCAN's do, so it probably exaggerates differences between layers. The slab's free faces can set its gap. The melt's height is fixed by an assumed volume for each oxide, which the added thickness mostly repeats.", "note": "This is one small glass. Its step scatters from glass to glass by 0.6 to 1.2 V, depending on the layer, so only the mean of many is a prediction. A state's shares are of its weight inside VASP's PAW spheres, and another division would give other shares.", "zero_of_the_shifts": "The blank only adds HfO₂ to HfO₂, which should shift nothing, yet its vacuum step lies 0.21 ± 0.05 V from that of the stack with no layer, for an unknown cause. So the zero of these shifts is unsure by about that much, and those from the blank were mostly more negative than the measured ones.", "threshold_shift_of_all_cells_V": {"mean": -0.266, "standard_error": 0.08, "cells": 127, "mean_from_the_stack_with_no_layer": -0.051}, "r2SCAN": {"vacuum_step_hafnia_less_silica_eV": -0.477, "slab_gap_eV": 4.118, "highest_filled_state_shares": {"O": 0.95, "Si": 0.0, "Hf": 0.04, "Gd": 0.01}, "lowest_empty_state_shares": {"O": 0.21, "Si": 0.01, "Hf": 0.62, "Gd": 0.17}, "threshold_shift_V": -1.137, "largest_force_left_eV_per_angstrom": 0.062, "dopants": {"Gd": {"effective_coordination_number": 4.74, "oxygen_bond_angstrom": 2.266, "share_of_its_oxygens_on_Si": 0.24, "share_of_its_oxygens_on_Hf": 0.76}}, "Si_O_Si_bridges": 44, "oxygens_on_one_Si": 8, "O_O_bonds": 0}, "structure_from_the_learned_potentials": {"cell_angstrom": [10.5, 10.5, 28.0], "elements": "O O Si O O O O Si O O O Si O O O Si O Si Si O O O O O O O Si O Si Si O O O Si O O Si O Si O Si O O O O Si O O Si O Si O O O O Si O O Si O O Si Si O O Si Si O Si Si O O O O Hf O O O O O O O O O Hf Hf O Hf Hf O O Hf O Hf O O O Hf O Hf Hf O O O O O O Hf Hf O O O Hf Hf O O Hf O Hf O O Hf O O O Hf O O O O Hf Hf O Hf O O O Hf O O O O Hf Hf O Gd O O O O Gd O Gd Gd", "tags": "1000100110000110010010110010011010101111100110011111001110000100111100112212111222122212111221121121212122212211121212112222122111122211211121211111111111", "positions_angstrom": [[6.279, 9.118, 9.908], [10.329, 9.98, 5.482], [3.38, 1.358, 6.185], [6.757, 5.049, 8.379], [0.897, 9.284, 9.861], [6.169, 8.656, 5.682], [4.841, 9.188, 7.864], [2.75, 7.408, 13.111], [6.604, 3.553, 10.744], [3.032, 5.545, 5.257], [8.821, 7.913, 5.558], [7.364, 7.682, 6.225], [7.902, 3.769, 6.41], [8.127, 7.591, 10.499], [3.4, 1.989, 10.457], [0.332, 0.782, 6.3], [10.494, 8.426, 7.59], [4.268, 2.067, 9.136], [10.331, 9.633, 8.679], [9.469, 2.91, 8.406], [10.089, 4.334, 13.5], [4.723, 3.605, 9.006], [2.28, 2.724, 12.662], [5.443, 0.949, 9.307], [10.488, 4.592, 6.702], [1.016, 7.548, 5.291], [10.371, 3.388, 9.694], [3.54, 8.05, 5.919], [9.413, 3.357, 6.845], [5.398, 6.056, 12.073], [9.161, 7.177, 12.724], [0.295, 0.471, 7.904], [7.883, 2.908, 12.916], [10.304, 8.426, 5.96], [5.503, 2.115, 12.911], [1.853, 0.997, 5.864], [2.181, 9.538, 10.811], [3.955, 6.396, 12.7], [2.042, 1.922, 11.321], [0.01, 8.964, 14.144], [9.485, 3.212, 12.544], [9.912, 2.078, 5.978], [6.963, 6.157, 5.922], [5.786, 4.7, 12.946], [0.783, 4.654, 9.174], [3.625, 4.202, 6.023], [1.872, 6.428, 7.422], [9.469, 3.741, 10.989], [7.659, 8.538, 9.276], [3.599, 9.669, 10.047], [5.894, 4.503, 9.627], [0.894, 2.263, 10.219], [3.558, 1.579, 7.792], [3.666, 2.724, 5.333], [6.4, 4.374, 18.933], [5.008, 9.883, 9.291], [10.201, 6.679, 15.176], [4.324, 0.111, 5.718], [2.386, 6.914, 5.938], [5.187, 4.408, 6.39], [7.48, 7.823, 7.825], [7.863, 7.933, 12.083], [4.714, 9.126, 6.263], [2.556, 3.998, 7.246], [0.138, 0.044, 16.286], [10.392, 7.361, 13.709], [6.424, 3.3, 12.335], [0.298, 1.791, 18.165], [6.7, 4.818, 6.767], [1.29, 4.928, 7.658], [5.335, 5.773, 10.49], [8.791, 9.711, 9.153], [6.387, 5.743, 22.679], [1.137, 8.497, 20.918], [0.365, 0.617, 14.21], [1.129, 5.769, 20.727], [9.255, 7.08, 17.733], [9.948, 9.396, 19.041], [1.202, 8.5, 17.247], [4.641, 8.499, 20.907], [4.64, 0.524, 20.722], [6.388, 0.493, 22.674], [2.318, 0.46, 14.487], [2.885, 5.744, 22.673], [9.89, 9.617, 21.216], [8.136, 1.78, 22.311], [2.822, 9.826, 19.213], [8.136, 7.029, 22.309], [1.178, 10.384, 18.202], [2.948, 0.511, 17.109], [3.232, 8.048, 14.502], [4.637, 1.782, 22.305], [4.636, 3.248, 20.916], [4.586, 0.093, 18.548], [6.759, 7.05, 18.625], [9.887, 8.182, 22.743], [2.413, 8.353, 11.868], [9.482, 1.947, 16.505], [6.385, 8.184, 22.73], [4.762, 3.678, 18.017], [4.637, 7.034, 22.3], [0.493, 2.593, 15.372], [6.385, 2.934, 22.74], [6.915, 5.61, 16.175], [1.133, 3.245, 20.916], [9.884, 5.74, 22.679], [8.143, 8.494, 20.918], [4.633, 7.208, 18.609], [9.882, 4.364, 21.209], [9.884, 2.932, 22.736], [4.8, 3.421, 15.997], [1.087, 4.926, 17.007], [7.987, 8.623, 18.567], [2.884, 4.365, 21.209], [8.206, 9.295, 16.737], [2.89, 8.183, 22.73], [9.965, 8.498, 16.251], [9.89, 0.491, 22.688], [0.91, 4.67, 14.996], [4.406, 5.723, 17.361], [2.885, 2.933, 22.736], [2.89, 9.616, 21.205], [8.143, 0.518, 20.731], [4.638, 5.769, 20.723], [5.055, 0.231, 14.901], [1.135, 1.78, 22.308], [2.892, 0.492, 22.672], [2.93, 3.826, 19.002], [4.524, 8.817, 17.276], [6.319, 9.655, 19.102], [7.859, 5.34, 17.816], [6.387, 4.365, 21.21], [8.134, 3.24, 20.916], [1.134, 7.031, 22.307], [8.729, 1.026, 14.908], [10.02, 4.697, 19.136], [8.134, 5.768, 20.727], [1.012, 3.625, 18.478], [5.302, 1.805, 18.14], [2.826, 7.083, 19.143], [1.133, 0.522, 20.727], [1.309, 6.629, 13.296], [6.394, 9.617, 21.205], [3.569, 9.732, 15.636], [10.167, 1.748, 12.722], [6.949, 0.546, 13.809], [1.834, 0.334, 11.708], [8.644, 3.57, 17.046], [2.798, 4.514, 14.668], [7.685, 9.429, 12.614], [4.945, 5.444, 15.309], [6.482, 7.144, 12.511], [3.636, 2.337, 14.319], [0.801, 6.886, 18.805]]}, "structure_after_r2SCAN": {"cell_angstrom": [10.5, 10.5, 28.0], "elements": "O O Si O O O O Si O O O Si O O O Si O Si Si O O O O O O O Si O Si Si O O O Si O O Si O Si O Si O O O O Si O O Si O Si O O O O Si O O Si O O Si Si O O Si Si O Si Si O O O O Hf O O O O O O O O O Hf Hf O Hf Hf O O Hf O Hf O O O Hf O Hf Hf O O O O O O Hf Hf O O O Hf Hf O O Hf O Hf O O Hf O O O Hf O O O O Hf Hf O Hf O O O Hf O O O O Hf Hf O Gd O O O O Gd O Gd Gd", "tags": "1000100110000110010010110010011010101111100110011111001110000100111100112212111222122212111221121121212122212211121212112222122111122211211121211111111111", "positions_angstrom": [[6.279, 9.101, 9.909], [10.329, 9.98, 5.482], [3.38, 1.358, 6.185], [6.757, 5.049, 8.379], [0.891, 9.27, 9.857], [6.169, 8.656, 5.682], [4.841, 9.188, 7.864], [2.719, 7.346, 13.084], [6.601, 3.534, 10.737], [3.032, 5.545, 5.257], [8.821, 7.913, 5.558], [7.364, 7.682, 6.225], [7.902, 3.769, 6.41], [8.141, 7.574, 10.5], [3.378, 2.008, 10.457], [0.332, 0.782, 6.3], [10.494, 8.426, 7.59], [4.257, 2.068, 9.148], [10.331, 9.633, 8.679], [9.469, 2.91, 8.406], [10.065, 4.253, 13.536], [4.723, 3.605, 9.006], [2.226, 2.703, 12.665], [5.427, 0.943, 9.334], [10.488, 4.592, 6.702], [1.016, 7.548, 5.291], [10.372, 3.368, 9.703], [3.54, 8.05, 5.919], [9.413, 3.357, 6.845], [5.378, 6.046, 12.066], [9.09, 7.089, 12.781], [0.295, 0.471, 7.904], [7.863, 2.854, 12.908], [10.304, 8.426, 5.96], [5.46, 2.123, 12.908], [1.853, 0.997, 5.864], [2.18, 9.508, 10.807], [3.915, 6.331, 12.661], [2.017, 1.896, 11.321], [-0.037, 8.872, 14.168], [9.475, 3.138, 12.561], [9.912, 2.078, 5.978], [6.963, 6.157, 5.922], [5.819, 4.706, 12.932], [0.787, 4.631, 9.172], [3.625, 4.202, 6.023], [1.872, 6.428, 7.422], [9.482, 3.697, 11.012], [7.663, 8.526, 9.284], [3.591, 9.648, 10.031], [5.897, 4.498, 9.629], [0.874, 2.216, 10.206], [3.558, 1.579, 7.792], [3.666, 2.724, 5.333], [6.41, 4.24, 18.933], [5.006, 9.87, 9.299], [10.219, 6.574, 15.19], [4.324, 0.111, 5.718], [2.386, 6.914, 5.938], [5.187, 4.408, 6.39], [7.48, 7.823, 7.825], [7.854, 7.897, 12.088], [4.714, 9.126, 6.263], [2.556, 3.998, 7.246], [0.098, -0.056, 16.293], [10.364, 7.268, 13.72], [6.411, 3.284, 12.331], [0.304, 1.668, 18.161], [6.7, 4.818, 6.767], [1.29, 4.928, 7.658], [5.338, 5.768, 10.48], [8.788, 9.704, 9.151], [6.37, 5.613, 22.652], [1.12, 8.367, 20.891], [0.317, 0.531, 14.236], [1.112, 5.639, 20.7], [9.224, 6.983, 17.726], [9.928, 9.303, 19.021], [1.186, 8.41, 17.223], [4.624, 8.369, 20.88], [4.623, 0.394, 20.695], [6.371, 0.363, 22.647], [2.26, 0.35, 14.486], [2.868, 5.614, 22.646], [9.873, 9.487, 21.189], [8.119, 1.65, 22.284], [2.81, 9.733, 19.197], [8.119, 6.899, 22.282], [1.163, 10.261, 18.199], [2.911, 0.396, 17.089], [3.213, 7.969, 14.483], [4.62, 1.652, 22.278], [4.619, 3.118, 20.889], [4.559, -0.014, 18.532], [6.754, 6.927, 18.648], [9.87, 8.052, 22.716], [2.427, 8.326, 11.855], [9.459, 1.829, 16.545], [6.368, 8.054, 22.704], [4.737, 3.617, 18.05], [4.62, 6.904, 22.273], [0.471, 2.486, 15.406], [6.368, 2.804, 22.713], [6.92, 5.492, 16.23], [1.116, 3.115, 20.889], [9.867, 5.61, 22.652], [8.126, 8.364, 20.891], [4.656, 7.165, 18.642], [9.865, 4.234, 21.182], [9.867, 2.802, 22.709], [4.754, 3.376, 16.04], [1.077, 4.82, 17.066], [7.979, 8.5, 18.572], [2.867, 4.235, 21.182], [8.185, 9.2, 16.754], [2.874, 8.053, 22.703], [9.936, 8.409, 16.259], [9.874, 0.361, 22.661], [0.852, 4.549, 15.058], [4.412, 5.655, 17.429], [2.868, 2.803, 22.709], [2.873, 9.486, 21.178], [8.126, 0.388, 20.704], [4.621, 5.639, 20.696], [5.002, 0.164, 14.885], [1.118, 1.65, 22.281], [2.875, 0.362, 22.646], [2.896, 3.735, 19.005], [4.491, 8.722, 17.244], [6.275, 9.506, 19.075], [7.874, 5.229, 17.861], [6.37, 4.235, 21.183], [8.117, 3.11, 20.889], [1.117, 6.901, 22.28], [8.72, 0.962, 14.922], [9.973, 4.548, 19.126], [8.118, 5.638, 20.7], [0.98, 3.483, 18.514], [5.198, 1.724, 18.145], [2.86, 7.034, 19.196], [1.116, 0.392, 20.7], [1.27, 6.594, 13.228], [6.377, 9.487, 21.178], [3.534, 9.644, 15.622], [10.141, 1.667, 12.737], [6.924, 0.519, 13.799], [1.846, 0.306, 11.696], [8.69, 3.493, 17.031], [2.722, 4.45, 14.701], [7.725, 9.404, 12.599], [4.929, 5.409, 15.35], [6.429, 7.174, 12.483], [3.583, 2.265, 14.344], [0.858, 6.698, 18.717]]}, "run_times": ["melt and quench of 2 cells with the learned potential PET-MAD, 64 runs (154 atoms): 1,945 to 4,539 s each on 4 vCPUs (AMD EPYC, Intel Xeon).", "r²SCAN relaxation in VASP, 128 runs (154 atoms): 628 to 22,147 s each on 16 vCPUs (AMD EPYC, Intel Xeon).", "HSE06 single point in VASP, 4 runs (154 atoms): 990 to 1,889 s each on 16 vCPUs (AMD EPYC)."]}